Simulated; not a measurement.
{"formula": "YAg2", "space_group": "I4/mmm", "property": "orbital make-up of the electronic states", "method": {"name": "r²SCAN, with Löwdin's projections of the states", "program": "our DFT code", "known_error": "In our tests on 61 crystals, our DFT code and VASP agreed within 0.05 eV on a centre and 1 point on a share nine times in ten, but another choice of orbitals often changes a share by 10 to 60% of itself, and typically moves a centre by 0.1 eV, or by 0.3 for an early metal's d and 0.7 for a metal's p."}, "notes": ["Our DFT code projects the states on free atoms' orbitals, made orthogonal by Löwdin's method, and our own script averages over energy, so counts and shares are approximate.", "A shell's centre is the mean energy of the middle 80% of its filled states, over all its element's atoms, and its marks are the means around their 10% and 90% points. Its count includes its share of the bonds, so a formally empty shell has one too.", "Energies are from the Fermi level, and states are counted down to −12 eV, or −17 for Y 4d. A shell may have gaps between its marks, so its centre is a mean and needn't be a level. Weight in a distant band can pull a mark far out, and the centre too.", "Densities of states are of both spins, and are converged to about 5%, except beside narrow peaks and in dips. Those at the Fermi level are averaged over about 0.1 eV, so beside a steep edge they take in its tail.", "The rest of the states lies in shells that aren't named, such as most elements' outer s, or in no orbital, as between the atoms. Most metals' empty p shells aren't projected on, so their neighbours' counts and shares take in part of that weight.", "The d shell of Y is wide enough to take in part of the neighbours' states, so its weight in the filled states and at the Fermi level can be too high."], "caution": "The crystal's structure or ground state is in some doubt; see the notes after the results.", "values": {"filled_shells": {"Y 4d": {"electrons_per_atom": 2.3, "centre_eV": -2.2, "lower_mark_eV": -5.7, "upper_mark_eV": -0.3}, "Ag 4d": {"electrons_per_atom": 9.8, "centre_eV": -5.19, "lower_mark_eV": -5.9, "upper_mark_eV": -4.4}}, "states_at_the_fermi_level_per_eV_per_atom": 0.38, "mean_states_per_eV_per_atom_in_ranges_from_the_fermi_level": {"−1.5 to 0 eV": 0.4, "−0.3 to 0 eV": 0.37, "0 to 0.3 eV": 0.4, "0 to 1.5 eV": 0.42}, "shares_at_the_fermi_level_percent": {"Y 4d": 58, "Ag 4d": 4, "the rest": 38}, "states_at_the_fermi_level_per_eV_per_atom_of_its_element": {"Y 4d": 0.66, "Ag 4d": 0.024}}, "structure": {"cell": {"a": 3.715, "c": 9.226}, "sites": [["Y", "2a", 0, 0, 0], ["Ag", "4e", 0, 0, 0.3291]], "relaxed_in": "r²SCAN", "starting_structure": "a calculated one from the Materials Project"}, "ground_state": {"method": "r²SCAN", "program": "our DFT code", "energy_above_hull_meV_per_atom": 0, "magnetic_order": "none"}, "notes_on_the_results": {"notes": ["Within 1.5 eV of the Fermi level the density of states, per eV and atom and averaged over about 0.1 eV, is highest (0.66) at the upper end of that range. Within 1.5 eV of the Fermi level it is lowest (0.21) at +0.60 eV.", "The remaining notes are on the crystal's structure and ground state.", "Learned potentials relaxed some other structures of this formula and put them higher, and DFT didn't calculate them, so one may still be lower."]}, "run_times": {"this_property": ["Our DFT code, r²SCAN single point with density of states (3 atoms, 10×10×10 k-mesh, 19×19×19 k-mesh for the density of states): 10 s on 4 vCPUs (AMD EPYC)."]}}